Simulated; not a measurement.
{"formula": "Sc2V2O7", "space_group": "P-1", "property": "surface energy and band edges", "of": {"face": "(0 1 0)", "terminations": ["O, with O at 0.35 Å, Sc at 0.54 Å, V at 0.66 Å, O at 0.83 Å and O at 1.17 Å beneath it as cut", "O, with O at 0.35 Å, Sc at 0.54 Å, V at 0.66 Å, O at 0.83 Å and O at 1.17 Å beneath it as cut"]}, "method": {"name": "r²SCAN+U (U = 1 eV on V) on a slab", "program": "dft"}, "notes": ["The cut breaks 4.8 Sc–O (2.05 Å) and 4.8 V–O (1.84 Å) bonds per nm², for the two new faces together.", "The slab's two sides end in the same planes, but their atoms may lie differently, so its energy and stress are their means, and any pair of numbers has one for each.", "In the slab, the orbitals that have a U started from the crystal's own filling. The free atoms were slightly shaken. The outer ions' other fillings weren't searched, and one may lie lower.", "The slab is bare and stoichiometric. A learned potential (PET-OMat) chose its cut and starting positions, from which r²SCAN+U relaxed it.", "The remaining notes are on the crystal's structure and ground state.", "The crystal's structure is within 0.1 Å of space group C2/m.", "r²SCAN+U can choose the wrong magnetic order, or give one to a crystal that really has none.", "A U can give moments to a compound with one d electron that really has none, as it does the metal SrVO₃, and VO₂, whose ions really pair.", "With a U, an order of the d orbitals can distort a crystal far more than it really does."], "caution": "Some of these results are doubtful; see the notes after them.", "structure": {"cell": {"a": 5.447, "b": 7.076, "c": 7.827, "alpha": 86.2, "beta": 80.23, "gamma": 70.53}, "sites": [["Sc", "2i", 0.1848, 0.3424, 0.3426], ["Sc", "2i", 0.1885, 0.8442, 0.844], ["V", "2i", 0.2446, 0.8229, 0.4329], ["V", "2i", 0.2501, 0.3244, 0.9248], ["O", "2i", 0.0671, 0.0802, 0.3502], ["O", "2i", 0.0769, 0.5773, 0.8485], ["O", "2i", 0.0999, 0.6301, 0.4247], ["O", "2i", 0.1058, 0.1284, 0.9308], ["O", "2i", 0.44, 0.2981, 0.0982], ["O", "2i", 0.446, 0.8003, 0.5975], ["O", "2i", 0.4974, 0.7522, 0.2502]], "relaxed_in": "r²SCAN+U (U = 1 eV on V)", "starting_structure": "a calculated one from the Materials Project", "slab": {"atoms": 88, "thickness_A": 13.3, "surface_cell": {"a": 8.74, "b": 10.27, "gamma": 110.6}}}, "values": {"mean_surface_energy_J_per_m2": null, "ionisation_energy_eV": null, "electron_affinity_eV": null}, "ground_state": {"method": "r²SCAN+U", "program": "dft", "energy_above_hull_meV_per_atom": 17, "magnetic_order": "ferromagnetic", "kind_of_order_is_decided_in_this_method": false}, "notes_on_the_results": {"notes": ["The slab, or the cell that it's set against, may not have kept the crystal's state of spins and orbitals. So its figures are unreliable, and none is given as a value.", "The remaining notes are on the crystal's structure and ground state.", "The crystal's relaxation began in space group C2/m with 11 atoms in the primitive cell, and didn't keep that symmetry.", "Learned potentials relaxed some other structures of this formula and put them higher, and DFT didn't calculate them, so one may still be lower."], "on_the_method": {"known_error": "None applies, since it gives no value."}}, "run_times": {"this_property": ["The learned potential PET-OMat, first guess at the structure, which DFT may not use (44 atoms): 13 s on 4 vCPUs (AMD EPYC).", "The learned potential PET-OMat, screening and relaxations of candidate slabs, 5 runs: from 10 s (at most 96 atoms) to 17 min (at most 200 atoms, 10 faces) on 16 vCPUs (AMD EPYC), summing to 26 min.", "r²SCAN+U relaxation in a fixed cell, 8 runs (spin-polarised): from 3.4 min (44 atoms, 56 k-points, 7 steps) to 29 min (88 atoms, 9 k-points, cell with vacuum, 21 steps) on 16 vCPUs (AMD EPYC), summing to 88 min.", "r²SCAN+U relaxation in a fixed cell, 5 runs (spin-polarised, cell with vacuum): from 6.8 min (132 atoms, 8 k-points, 9 steps) to 14 min (176 atoms, 8 k-points, 7 steps) on 32 vCPUs (AMD EPYC), summing to 53 min.", "r²SCAN+U single point, 19 runs (spin-polarised): from 43 s (44 atoms, 60 k-points) to 13 min (132 atoms, 12 k-points, cell with vacuum) on 16 vCPUs, summing to 88 min.", "r²SCAN+U single point with band energies, 6 runs (spin-polarised): from 12 s (22 atoms, 30 k-points, bands at 1 k-point) to 20 min (176 atoms, 8 k-points, bands at 17 k-points, cell with vacuum) on 16 vCPUs (AMD EPYC), summing to 57 min.", "HSE06 single point with band energies (22 atoms, 30 k-points, bands at 5 k-points, spin-polarised): 89 s on 16 vCPUs (AMD EPYC).", "HSE06 single point, 2 runs (88 atoms, spin-polarised, cell with vacuum): 2.2 h (4 k-points) and 2.8 h (6 k-points) on 32 vCPUs (AMD EPYC).", "HSE06 single point, out of memory, 2 runs (132 atoms, 6 k-points, spin-polarised, cell with vacuum): 73 to 93 s each on 16 vCPUs (AMD EPYC).", "Together these used 258 vCPU-hours.", "These runs were for 6 cuts of its faces together."]}}